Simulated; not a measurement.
{"formula": "Ti5C4N", "space_group": "Immm", "property": "surface energy and work function", "of": {"face": "(0 1 1)", "terminations": ["N, with Ti at 0.42 Å beneath it as cut", "Ti, with C at 0.40 Å, Ti at 0.82 Å, C at 1.24 Å, Ti at 1.65 Å, C at 2.07 Å, Ti at 2.48 Å and C at 2.90 Å beneath it as cut"]}, "method": {"name": "r²SCAN on a slab", "program": "dft", "known_error": "In our r²SCAN tests, work functions were 0.2 eV too low on average and up to 0.7 (37 faces of 16 crystals), and five elements' mean surface energies within 21% of measurement; compounds' are untested."}, "notes": ["The surface stress is rough: in our test on one face of a metal, it went from 0.8 to 1.9 N/m with the mesh and the thickness.", "The cut breaks 45.6 Ti–Ti (3.04 to 3.08 Å), 16.6 Ti–C (2.15 Å) and 12.4 Ti–N (2.15 to 2.16 Å) bonds per nm², for the two new faces together.", "The slab's two sides differ, so its energy and stress are their means, and any pair of numbers is in the order of the terminations.", "The slab is bare and stoichiometric. A learned potential (PET-OMat) chose its cut and starting positions, from which r²SCAN relaxed it, with its middle held. A reconstruction may have been missed, and no other thickness was tried."], "values": {"mean_surface_energy_J_per_m2": 2.8, "work_function_eV": [5.04, 3.2], "mean_tensile_surface_stress_averaged_over_directions_N_per_m": 1.1, "outer_atoms_move_out_from_slab_middle_A": [{"N": -0.19}, {"Ti": -0.13}]}, "structure": {"cell": {"a": 3.045, "b": 4.307, "c": 15.236}, "sites": [["Ti", "2a", 0, 0, 0], ["Ti", "4i", 0, 0, 0.1999], ["Ti", "4i", 0, 0, 0.3991], ["C", "4j", 0.5, 0, 0.0992], ["C", "4j", 0.5, 0, 0.3014], ["N", "2d", 0.5, 0, 0.5]], "relaxed_in": "r²SCAN", "starting_structure": "a calculated one from the Alexandria database", "slab": {"atoms": 30, "thickness_A": 12.4, "surface_cell": {"a": 3.04, "b": 8.06, "gamma": 79.1}}}, "ground_state": {"method": "r²SCAN", "program": "dft", "energy_above_hull_meV_per_atom": 0, "magnetic_order": "none"}, "notes_on_the_results": {"notes": ["Another cut of this face gives 2.41 J/m²."]}, "run_times": {"this_property": ["The learned potential PET-OMat, first guess at the structure, which DFT may not use (10 atoms): 9 s on 4 vCPUs (AMD EPYC).", "The learned potential PET-OMat, screening and relaxations of candidate slabs, 3 runs (at most 112 atoms): from 57 s (1 face) to 3.8 min (14 faces) on 16 vCPUs (AMD EPYC), summing to 5.8 min.", "r²SCAN relaxation in a fixed cell, 4 runs (cell with vacuum): from 27 s (40 atoms, 54 k-points, 5 steps) to 66 s (60 atoms, 30 k-points, 5 steps) on 16 vCPUs (AMD EPYC), summing to 3.0 min.", "r²SCAN single point, 8 runs: from 23 s (40 atoms, 117 k-points, cell with vacuum) to 81 s (60 atoms, 63 k-points, cell with vacuum) on 16 vCPUs (AMD EPYC), summing to 5.7 min.", "Together these used 3.9 vCPU-hours.", "These runs were for 4 cuts of its faces together."]}}